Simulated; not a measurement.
{"formula": "Y4NiZn", "space_group": "F-43m", "property": "plasma frequency and Fermi velocity", "method": {"name": "r²SCAN", "program": "The DFT code and BoltzTraP2 26.3.1", "known_error": "In our tests on 28 metals, its plasma frequencies missed the measured ones by 13% in the median and were mostly too high, most of all in the magnets Fe and FeSn, at 1.7 and 2.6 times the measured."}, "notes": ["BoltzTraP2 interpolated the bands from 1661 irreducible k-points. The sums over the Fermi surface are at 300 K, without spin–orbit coupling. The plasma frequency is Drude's, unscreened. All electrons are taken to have one mean free path λ, which isn't calculated. Correlations that make electrons heavier are left out."], "values": {"plasma_frequency_eV": 1.71, "rms_fermi_velocity_1e5_m_per_s": 1.77, "resistivity_times_mean_free_path_1e-16_ohm_m2": 34.0}, "structure": {"cell": {"a": 13.332}, "sites": [["Y", "16e", 0.1025, 0.1025, 0.1025], ["Y", "24f", 0.3136, 0, 0], ["Y", "24g", 0.5589, 0.25, 0.25], ["Ni", "16e", 0.8932, 0.8932, 0.8932], ["Zn", "16e", 0.3269, 0.3269, 0.3269]], "relaxed_in": "r²SCAN", "starting_structure": "a calculated one from the Alexandria database"}, "ground_state": {"method": "r²SCAN", "program": "dft", "energy_above_hull_meV_per_atom": 18, "magnetic_order": "none"}, "notes_on_the_results": {"notes": ["On their own k-mesh, these sums have 0.87 states per eV and atom at the Fermi level."]}, "run_times": {"this_property": ["r²SCAN single point with band energies, 15 runs (24 atoms, 5×5×5 k-mesh): from 17 s (bands at 20 k-points) to 5.0 min (bands at 554 k-points) on 16 vCPUs (Intel Xeon), summing to 40 min.", "BoltzTraP2, band interpolation and Boltzmann transport, 7 runs (24 atoms): from 3 s (12 bands, 10 irreducible k-points) to 61 s (13 bands, 1,661 irreducible k-points) on 4 vCPUs (AMD EPYC), summing to 1.8 min.", "Together these used 11 vCPU-hours."]}}